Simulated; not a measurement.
{"formula": "VNi9Al2", "space_group": "P4/mmm", "property": "electric field gradients and quadrupole couplings", "method": {"name": "r²SCAN", "program": "our DFT code", "known_error": "In our tests on 74 crystals, none a known magnet or with a U, 83 quadrupole couplings lay typically 10% from the measured ones, but small ones can be far off, and in four salts with nearly degenerate d orbitals Fe's Mössbauer splittings were mostly 1.6 to 3 times too large."}, "notes": ["The gradients are for atoms at rest. Vzz is the tensor's principal value of largest size. A coupling is the size of eQVzz/h, for the isotope's tabulated quadrupole moment Q (Stone, IAEA, INDC(NDS)-0833, 2021). A site's number counts its element's sites in the structure's order.", "The gradient at Ni1, Ni2, Ni3 and Ni4 is less sure than the known error says. In our repeats of gradients over 0.3 × 10²¹ V/m² that passed our other checks, our DFT code's and VASP's sizes differed by over a quarter at 17 of 48 sites of Ni and 12 of 44 of Ir, against 4% of all others.", "The gradients are those of the magnetic state, whose order, uneven filling of the orbitals or slight distortion can give a site a gradient or an asymmetry that the structure's symmetry forbids. Where it makes a site's atoms differ, the largest is given. An NQR line leaves out the hyperfine field of that order, which would split it."], "caution": "Some of these results are doubtful; see the notes after them.", "values": {"sites": {"V": {"Vzz_1e21_V_per_m2": 0.83, "asymmetry": 0.0, "isotope": "51V", "quadrupole_coupling_size_MHz": 1.05, "highest_NQR_line_MHz": 0.224}, "Ni1": {"Vzz_1e21_V_per_m2": -3.98, "asymmetry": 0.0, "isotope": "61Ni", "quadrupole_coupling_size_MHz": 15.6, "highest_NQR_line_MHz": 7.8}, "Ni2": {"Vzz_1e21_V_per_m2": -2.37, "asymmetry": 0.24, "isotope": "61Ni", "quadrupole_coupling_size_MHz": 9.28, "highest_NQR_line_MHz": 4.68}, "Ni3": {"Vzz_1e21_V_per_m2": -2.22, "asymmetry": 0.0, "isotope": "61Ni", "quadrupole_coupling_size_MHz": 8.7, "highest_NQR_line_MHz": 4.35}, "Ni4": {"Vzz_1e21_V_per_m2": -3.13, "asymmetry": 0.07, "isotope": "61Ni", "quadrupole_coupling_size_MHz": 12.3, "highest_NQR_line_MHz": 6.13}, "Al": {"Vzz_1e21_V_per_m2": 0.04}}}, "structure": {"cell": {"a": 3.526, "c": 10.514}, "sites": [["V", "1a", 0, 0, 0], ["Ni", "1c", 0.5, 0.5, 0], ["Ni", "2e", 0, 0.5, 0.5], ["Ni", "2h", 0.5, 0.5, 0.3324], ["Ni", "4i", 0, 0.5, 0.1631], ["Al", "2g", 0, 0, 0.3349]], "relaxed_in": "r²SCAN", "starting_structure": "a calculated one from the Materials Project"}, "ground_state": {"method": "r²SCAN", "program": "our DFT code", "energy_above_hull_meV_per_atom": 0, "magnetic_order": "ferrimagnetic", "kind_of_order_is_decided_in_this_method": false}, "notes_on_the_results": {"notes": ["By Löwdin's projections, Al's p orbital along the axis of Vzz holds 0.87 electrons, and the two across it 0.85 each on average. These counts move charge from anions to cations, so they compare only between sites with like neighbours, and to about 0.03 electron. In our tests an imbalance of under 0.2 electron followed the gradient poorly.", "At V, Ni1, Ni2, Ni3 and Ni4, a coarser mesh of k-points may change the gradient by up to a quarter, or by 0.04 × 10²¹ V/m² where it is small.", "At Al the asymmetry comes out as 0.00, with Vzz along c, and 27Al's coupling and highest NQR line as 0.131 and 0.039 MHz. Only Vzz is given as a value, and it shows only that the gradient is near zero, since in a metal so small a one may be mostly the k-mesh's noise.", "The remaining notes are on the crystal's structure and ground state.", "The magnetic order is undecided, since the lowest states are too close to rank with confidence. DFT often gives a metal weak moments that the real one lacks, so this one's may not be real."]}, "run_times": {"this_property": ["Our DFT code, r²SCAN single point with electric field gradients, 2 runs (12 atoms, spin-polarised): 36 s (726 k-points) and 68 s (1,352 k-points) on 16 vCPUs (AMD EPYC).", "Our DFT code, r²SCAN single point (12 atoms, 784 k-points, spin-polarised): 50 s on 16 vCPUs (AMD EPYC).", "Together these used 41 vCPU-minutes."]}}